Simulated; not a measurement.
{"formula": "PbTiO3", "space_group": "Pm-3m", "property": "electric field gradients and quadrupole couplings", "method": {"name": "r²SCAN", "program": "dft", "known_error": "In our tests on 74 crystals, 83 quadrupole couplings of various elements lay typically 10% from the measured ones, and within 25% four times in five, though small ones can be far off."}, "notes": ["The gradients are for atoms at rest. Vzz is the tensor's principal value of largest size. A coupling is the size of eQVzz/h, for the isotope's tabulated quadrupole moment Q (Stone, IAEA, INDC(NDS)-0833, 2021).", "Spin–orbit coupling is left out, which can move the gradients at and beside Pb. In our tests it moved some heavy elements' by next to nothing, and Bi's in Bi₂Se₃ by over half.", "The remaining notes are on the crystal's structure and ground state.", "A real form can lie above another if it is made at high pressure or temperature. DFT can also misrank two forms, as r²SCAN puts rutile above anatase, and hcp Co above bcc.", "The gap in r²SCAN is typically 20 to 30% too narrow, by our tests."], "caution": "The crystal's structure or ground state is in some doubt; see the notes after the results.", "values": {"sites": {"Pb": {"Vzz_1e21_V_per_m2": 0.0}, "Ti": {"Vzz_1e21_V_per_m2": 0.0}, "O": {"Vzz_1e21_V_per_m2": 0.87, "asymmetry": 0.0, "Vzz_axis": "along ⟨100⟩ (towards a neighbouring Ti)", "isotope": "17O", "quadrupole_coupling_size_MHz": 0.536, "highest_NQR_line_MHz": 0.161}}}, "structure": {"cell": {"a": 3.935}, "sites": [["Pb", "1a", 0, 0, 0], ["Ti", "1b", 0.5, 0.5, 0.5], ["O", "3c", 0, 0.5, 0.5]], "relaxed_in": "r²SCAN", "starting_structure": "a measured one from the Crystallography Open Database"}, "ground_state": {"method": "r²SCAN", "program": "dft", "energy_above_hull_meV_per_atom": 30, "magnetic_order": "none"}, "notes_on_the_results": {"notes": ["By Löwdin's projections, O's p orbital along the axis of Vzz holds 1.64 electrons, and the two across it 1.67 each on average. These counts move charge from anions to cations, so they compare only between sites with like neighbours, and to about 0.03 electron. So small an imbalance says little about the gradient.", "The remaining notes are on the crystal's structure and ground state.", "The crystal lies 30 meV per atom above another structure of this formula, a measured one (COD 2107521) in space group P4mm."]}, "run_times": {"this_property": ["r²SCAN single point with electric field gradients (5 atoms, 686 k-points): 4 s on 4 vCPUs (AMD EPYC).", "r²SCAN single point (5 atoms, 686 k-points): 5 s on 4 vCPUs (AMD EPYC).", "Together these used 36 vCPU-seconds."]}}